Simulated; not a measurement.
{"formula": "Ca2MgNpO6", "space_group": "P2_1/c", "property": "band gap", "method": {"name": "HSE06, without phonons or spin–orbit coupling", "program": "dft", "known_error": "We have no test on such magnets, and in our tests on four magnetic dioxides of actinides HSE06 missed the measured gap by 0.3 eV on average."}, "notes": ["The least direct gap is taken within one spin.", "Spin–orbit coupling, which is left out, splits a partly filled f shell, and may change this gap markedly.", "Coordinates of k are in the reciprocal axes of the conventional cell.", "The remaining notes are on the crystal's structure and ground state.", "A partly filled 5f shell has several states in r²SCAN, and a calculation can end in one that is up to 0.1 eV per atom above the lowest, with another gap and another ranking of the magnetic orders.", "The ground state's moments on neptunium are the spins alone, without the orbital moments that spin–orbit coupling brings. The real moments on neptunium, and their order, may be quite different, or they may vanish.", "r²SCAN puts the filled 5f levels of neptunium too high and the empty ones too low, so the real gap may be much wider than r²SCAN's, as it was by 1.5 to 2 eV in our tests of three dioxides.", "r²SCAN can choose the wrong magnetic order, or give one to a crystal that really has none."], "caution": "The crystal's structure or ground state is in some doubt; see the notes after the results.", "structure": {"cell": {"a": 5.55, "b": 5.728, "c": 9.648, "beta": 124.47}, "sites": [["Ca", "4e", 0.2313, 0.0543, 0.7471], ["Mg", "2a", 0, 0, 0], ["Np", "2d", 0.5, 0, 0.5], ["O", "4e", 0.1488, 0.1981, 0.4475], ["O", "4e", 0.2437, 0.7056, 0.4406], ["O", "4e", 0.3597, 0.0406, 0.2527]], "relaxed_in": "r²SCAN", "starting_structure": "a calculated one from the Alexandria database"}, "values": {"band_gap_eV": 4.07, "gap_type": "between opposite spins", "valence_top_at": "zone-boundary point k = (0.5, 0, 0)", "conduction_bottom_at": "zone-boundary point k = (0.5, 0, 0)", "least_direct_gap_eV": 4.09, "least_direct_gap_at": "zone-boundary point k = (0.5, 0, 0)", "band_gap_with_spin_orbit_eV": null}, "ground_state": {"method": "r²SCAN", "program": "dft", "energy_above_hull_meV_per_atom": 11, "band_gap_eV": 2.27, "band_gap_with_spin_orbit_eV": 1.91, "magnetic_order": "ferromagnetic", "kind_of_order_is_decided_in_this_method": false}, "notes_on_the_results": {"notes": ["The valence top is in the minority spin, and the conduction bottom in the other.", "HSE06 with spin–orbit coupling isn't set up here for magnets. The change that the coupling makes in r²SCAN would leave a gap of 3.72 eV, but what it does to this partly filled shell there needn't hold in HSE06.", "The remaining notes are on the crystal's structure and ground state.", "The magnetic order is undecided, since the lowest states are too close to rank with confidence."]}, "run_times": {"this_property": ["HSE06 single point with band energies, 2 runs (20 atoms, 36 k-points, bands at 6 k-points, spin-polarised): 4.4 to 7.0 min each on 16 vCPUs (Intel Xeon).", "PBEsol+U single point, 2 runs (20 atoms, 12 k-points, spin-polarised): 15 to 19 s each on 4 vCPUs (Intel Xeon).", "PBEsol+U search for the lowest filling of the orbitals (20 atoms, 12 k-points, spin-polarised, light settings): 2.7 min on 4 vCPUs (Intel Xeon).", "Together these used 3.3 vCPU-hours."]}}